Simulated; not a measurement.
{"formula": "Rb3I2Br", "space_group": "P-3m1", "property": "effective masses", "method": {"name": "r²SCAN+rVV10 without spin–orbit coupling or phonons, as the bare bands' conductivity masses, averaged over each edge's carriers at 300 K", "program": "The DFT code and BoltzTraP2 26.3.1", "known_error": "We have no test on bands as narrow as its holes', whose masses depend strongly on the functional, and whose real carriers often hop as small polarons, while in our tests the electrons' masses of 12 semiconductors were 8% off HSE06's."}, "notes": ["A carrier's mass is the harmonic mean over directions.", "The distance to the next band is the least at one k-point, among the states within 0.1 eV of the edge.", "Spin–orbit coupling on its heavy atoms can change the masses markedly.", "Spin–orbit coupling splits a degenerate valence top, and can make the holes' density-of-states mass lighter.", "The remaining notes are on the crystal's structure and ground state.", "The gap of a halide in r²SCAN+rVV10 is typically 25 to 35% too narrow, by our tests.", "With spin–orbit coupling a gap in r²SCAN+rVV10 is usually too narrow, so it needn't be nearer the real one than the gap without."], "structure": {"cell": {"a": 5.052, "c": 12.388}, "sites": [["Rb", "1a", 0, 0, 0], ["Rb", "2d", "1/3", "2/3", 0.3493], ["I", "2d", "1/3", "2/3", 0.8251], ["Br", "1b", 0, 0, 0.5]], "relaxed_in": "r²SCAN+rVV10", "starting_structure": "a calculated one from the Open Quantum Materials Database"}, "values": {"electron_mass_mₑ": 0.36, "electron_masses_by_direction_mₑ": {"in the ab plane": 0.37, "along c": 0.35}, "electron_density_of_states_mass_mₑ": 0.36, "effective_density_of_conduction_states_at_300_K_per_cm3": 5.4e+18, "conduction_bottom_at": "Γ", "distance_to_the_next_conduction_band_eV": 1.24, "hole_mass_mₑ": 3.3, "hole_masses_by_direction_mₑ": {"in the ab plane": 2.3, "along c": 26}, "hole_density_of_states_mass_mₑ": 4.7, "effective_density_of_valence_states_at_300_K_per_cm3": 2.6e+20, "valence_top_at": "Γ", "distance_to_the_next_valence_band_eV": 0.0}, "ground_state": {"method": "r²SCAN+rVV10", "program": "dft", "energy_above_hull_meV_per_atom": 5, "magnetic_order": "none"}, "notes_on_the_results": {"notes": ["Two bands meet at the valence top, to within 5 meV."]}, "run_times": {"this_property": ["r²SCAN+rVV10 single point with band energies, 3 runs (6 atoms, 50 k-points): from 12 s (bands at 22 k-points) to 17 s (bands at 73 k-points) on 4 vCPUs (Intel Xeon), summing to 42 s.", "r²SCAN+rVV10 single point with band energies, 3 runs (6 atoms, 50 k-points): from 5 s (bands at 116 k-points) to 13 s (bands at 320 k-points) on 16 vCPUs, summing to 25 s.", "BoltzTraP2, band interpolation and Boltzmann transport (6 atoms, 6 bands, 222 irreducible k-points): 14 s on 4 vCPUs (AMD EPYC).", "Together these used 10 vCPU-minutes."]}}